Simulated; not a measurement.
{"formula": "La5Os2O12", "space_group": "C2/m", "property": "Mössbauer parameters", "of": {"nucleus": "189Os"}, "method": {"name": "r²SCAN", "program": "dft", "known_error": "These runs use the DFT code's usual PAW data, as the ground state did."}, "notes": ["The parameters are for atoms at rest. Velocities are for the γ ray of 36.2 keV. The coupling is eQVzz, for the ground level's tabulated quadrupole moment Q of +860 mb (Stone, IAEA, INDC(NDS)-0833, 2021).", "The hyperfine field rests on the calculated magnetic order, leaves out its orbital and dipolar parts, which can be as large, and isn't given as a value. It has hardly been tested at this nucleus, and may be several times off.", "The isomer shift is against a source of ¹⁸⁹Ir, from the density at the nucleus by a straight line that is fitted to the measured shifts of 5 sites. So few sites, none of them in an alloy, make the known error itself unsure, and three of them are complex ions, which we calculated in salts of our own choice. We haven't compared this nucleus's calculated couplings with measured ones.", "Spin–orbit coupling is left out, which can move the gradients at and beside Os. In our tests it moved some heavy elements' by next to nothing, and Bi's in Bi₂Se₃ by over half.", "The gradients are those of the magnetic state, whose order, uneven filling of the orbitals or slight distortion can give a site a gradient or an asymmetry that the structure's symmetry forbids.", "The gradient at Os depends on how its open d shell is filled, which spin–orbit coupling, left out here, can change. In our tests on four salts of Fe with nearly degenerate d orbitals, the splittings were mostly 1.6 to 3 times too large.", "Where the asymmetry is near 1, the signs and Vzz's axis say little.", "The remaining notes are on the crystal's structure and ground state.", "The magnetic orders were compared without spin–orbit coupling, which is strong on Os, and can change which is lowest.", "r²SCAN can choose the wrong magnetic order, or give one to a crystal that really has none."], "caution": "The crystal's structure or ground state is in some doubt; see the notes after the results.", "values": {"sites": {"Os": {"isomer_shift_mm_per_s": 0.46, "quadrupole_coupling_mm_per_s": -27.81, "Vzz_1e21_V_per_m2": -39.0, "asymmetry": 0.88, "Vzz_axis": "towards a neighbouring O", "contact_hyperfine_field_T": null}}}, "structure": {"cell": {"a": 13.147, "b": 5.79, "c": 7.954, "beta": 107.78}, "sites": [["La", "2a", 0, 0, 0], ["La", "4i", 0.3082, 0, 0.1462], ["La", "4i", 0.3122, 0, 0.6663], ["Os", "4h", 0, 0.2185, 0.5], ["O", "4i", 0.001, 0, 0.6928], ["O", "4i", 0.501, 0, 0.6585], ["O", "8j", 0.1554, 0.2504, 0.0774], ["O", "8j", 0.1576, 0.2438, 0.5776]], "relaxed_in": "r²SCAN", "starting_structure": "a calculated one from the Alexandria database"}, "ground_state": {"method": "r²SCAN", "program": "dft", "energy_above_hull_meV_per_atom": 44, "magnetic_order": "antiferromagnetic"}, "notes_on_the_results": {"notes": ["At Os the calculation gives a contact hyperfine field of size 47.9 T.", "By Löwdin's projections in the DFT code, Os's d orbitals hold 5.92 electrons, and dxy + dx²−y² − (dxz + dyz)/2 − dz² is −0.25, with z along the axis of Vzz. These counts move charge from anions to cations, so they compare only between sites with like neighbours, and to about 0.03 electron. A positive imbalance makes Vzz more positive, but uneven p orbitals, which aren't counted, often outweigh it.", "The remaining notes are on the crystal's structure and ground state.", "The ground state's band edges weren't searched for again with spin–orbit coupling, so its gap with that may be too wide.", "Without a U, the gap in r²SCAN of a compound with moments on an open d shell can be several times too narrow."]}, "run_times": {"this_property": ["r²SCAN single point with electric field gradients (38 atoms, 72 k-points, spin-polarised): 1.7 min on 16 vCPUs (Intel Xeon).", "r²SCAN single point (38 atoms, 72 k-points, spin-polarised): 98 s on 16 vCPUs (Intel Xeon).", "Together these used 54 vCPU-minutes."]}}